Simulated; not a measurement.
{"formula": "Ba2Ag2SeSF2", "space_group": "P4mm", "property": "refractive index and optical absorption", "method": {"name": "r²SCAN by independent particles, moved to HSE06's gap, without excitons, local fields, phonons or spin–orbit coupling", "program": "dft", "known_error": "In our tests on 54 crystals with direct gaps over 1.2 eV, it missed the refractive index measured below the gap by 3% on average, while Abbe numbers were about a quarter too high, and absorption near the edge was often only half the measured."}, "notes": ["The onsets share the error of HSE06's gap. In our tests on 80 compounds of Cu or Ag, HSE06 missed the measured gap by 0.35 eV on average, and was usually too narrow.", "The remaining notes are on the crystal's structure and ground state.", "r²SCAN puts Cu's and Ag's filled d levels too high, so such a compound's gap is typically 0.6 to 1.1 eV too narrow, and can close."], "values": {"refractive_index_at_long_wavelengths": 2.24, "electronic_permittivity": 5.01, "refractive_index_at_589_nm": 2.38, "refractive_index_at_589_nm_by_polarisation": {"across c": 2.41, "along c": 2.33}, "birefringence_at_long_wavelengths": 0.038, "birefringence_at_589_nm": 0.08, "abbe_number": null, "onset_of_direct_absorption_at_1_per_μm_eV": 2.41, "onset_above_band_gap_eV": 0.04, "onset_of_direct_absorption_at_10_per_μm_eV": 3.7, "direct_absorption_at_589_nm_per_μm": 0, "efficiency_of_an_ideal_solar_cell_0.5_μm_thick_by_direct_absorption_percent": 13.5}, "structure": {"cell": {"a": 4.297, "c": 9.445}, "sites": [["Ag", "2c", 0.5, 0, 0], ["Ba", "1a", 0, 0, 0.3258], ["Ba", "1b", 0.5, 0.5, 0.6508], ["Se", "1a", 0, 0, 0.8144], ["S", "1b", 0.5, 0.5, 0.1718], ["F", "2c", 0.5, 0, 0.4889]], "relaxed_in": "r²SCAN", "starting_structure": "a calculated one from the Open Quantum Materials Database"}, "ground_state": {"method": "r²SCAN", "program": "dft", "energy_above_hull_meV_per_atom": 2, "magnetic_order": "none"}, "notes_on_the_results": {"notes": ["Every transition is moved up by 0.56 eV, which makes the least direct gap 2.38 eV, as in HSE06. That is also its band gap.", "The transition across r²SCAN's least direct gap, at Γ, is allowed: its Kane energy 2|p|²/m is 1.87 eV, as a mean over polarisations (2.8 across c and 0.00 along c). That is summed over the 2 transitions within about 0.03 eV of the lowest.", "Some polarisation reaches 1 per μm at 2.39 eV, and at 3.19 eV all of them do, a spread of 0.79 eV. By axis, it is first reached at 2.39 eV across c and 3.19 eV along c.", "Up to 9 eV, the mean ε₂, smoothed, has peaks of 6.6 at 5.5 eV, 6.6 at 6.6 eV and 7.0 at 7.6 eV.", "The mean index rises by 0.1528 from 656 to 486 nm, for an Abbe number of 9.1, which doesn't count, since the crystal absorbs at or near those wavelengths.", "Sunlight (AM1.5G) offers 7.8 mA/cm² above the band gap of 2.38 eV, of which a film 500 nm thick on a mirror, with no reflection at its front, absorbs 7.1. With only the radiative loss of a perfect absorber with that gap, a film's efficiency would be 13.5%."]}, "run_times": {"this_property": ["HSE06 single point (8 atoms, 64 k-points): 14 s on 16 vCPUs (AMD EPYC).", "r²SCAN single point with independent-particle optics, 2 runs (8 atoms, 100 k-points): 13 s (1 k-point for the optics, 24 empty bands) and 2.8 min (44 empty bands) on 4 vCPUs (AMD EPYC).", "Together these used 16 vCPU-minutes."]}}